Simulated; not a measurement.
{"formula": "Pr5GeSi2", "space_group": "I4/mcm", "property": "surface energy and work function", "of": {"face": "(1 0 1)", "termination": "half a plane of Pr, with Pr at 0.22 Å and Si at 0.78 Å beneath it as cut"}, "method": {"name": "r²SCAN on a slab", "program": "our DFT code", "known_error": "In our r²SCAN tests on four faces of Fe and Ni, work functions were 0.25 to 1.0 eV too low, and Fe's mean surface energy matched measurement; other magnets' are untested."}, "notes": ["The slab was started in the crystal's magnetic order, and no other was tried at the face.", "The surface stress is rough: in our test on one face of a metal, it went from 0.8 to 1.9 N/m with the mesh and the thickness.", "The moments are sizes, for each element's outermost atoms, however deep those lie. Each is within a sphere whose radius is about 0.4 of its atom's shortest bond, so a change in that bond at the face changes the value by that alone.", "The cut leaves half of one plane on each side, and a face that ends in a whole plane can have very different values.", "The cut breaks 12.5 Pr–Pr (3.37 to 3.97 Å), 9.4 Pr–Si (3.12 to 3.19 Å), 7.8 Pr–Ge (3.27 to 3.52 Å) and 1.6 Si–Si (2.54 Å) bonds per nm², for the two new faces together.", "The slab is bare and stoichiometric. A learned potential (PET-OMat) chose its cut and starting positions, from which r²SCAN relaxed it. A reconstruction may have been missed, and no other thickness was tried.", "The remaining notes are on the crystal's structure and ground state.", "Pr is calculated as trivalent, with its 4f electrons held in the core, so their moment and levels are left out. Its PAW file is pslibrary's, regenerated with an added f projector that was set by agreement with VASP.", "r²SCAN can give a metal moments that are too large, or that the real one lacks, and can choose the wrong order."], "values": {"surface_energy_J_per_m2": 1.01, "work_function_eV": 2.71, "tensile_surface_stress_averaged_over_directions_N_per_m": 0.7, "outer_atoms_move_out_from_slab_middle_A": {"Pr": -0.18}, "moment_within_spheres_of_topmost_atoms_μB": {"Pr": 0.31}, "their_moment_within_spheres_in_the_crystal_μB": {"Pr": 0.37}}, "structure": {"cell": {"a": 7.911, "c": 14.094}, "sites": [["Pr", "4c", 0, 0, 0], ["Pr", "16l", 0.1772, 0.6772, 0.1453], ["Ge", "4a", 0, 0, 0.25], ["Si", "8h", 0.3867, 0.8867, 0]], "relaxed_in": "r²SCAN", "starting_structure": "a calculated one from the Materials Project", "slab": {"atoms": 64, "thickness_A": 13.8, "surface_cell": {"a": 9.0, "b": 14.36, "gamma": 98.2}}}, "ground_state": {"method": "r²SCAN", "program": "our DFT code", "energy_above_hull_meV_per_atom": 1, "magnetic_order_without_4f_moments": "ferromagnetic"}, "notes_on_the_results": {"notes": ["Another cut of this face gives 1.01 J/m², as the mean of its two sides."]}, "run_times": {"this_property": ["The learned potential PET-OMat, first guess at the structure, which DFT may not use (16 atoms): 9 s on 4 vCPUs (AMD EPYC).", "The learned potential PET-OMat, screening and relaxations of candidate slabs, 3 runs (at most 96 atoms): from 60 s (1 face) to 5.3 min (14 faces) on 16 vCPUs, summing to 7.5 min.", "Our DFT code, r²SCAN relaxation in a fixed cell, 10 runs (spin-polarised, cell with vacuum): from 2.7 min (32 atoms, 25 k-points, 5 steps) to 17 min (64 atoms, 15 k-points, 5 steps) on 16 vCPUs (Intel Xeon), summing to 75 min.", "Our DFT code, r²SCAN single point, 12 runs (spin-polarised): from 1.9 min (16 atoms, 490 k-points) to 17 min (32 atoms, 280 k-points) on 16 vCPUs (Intel Xeon), summing to 88 min.", "Together these used 46 vCPU-hours.", "These runs were for 7 cuts of its faces together."]}}